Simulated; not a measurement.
{"formula": "Ca2Rh4GeP3", "space_group": "P-4m2", "property": "orbital make-up of the electronic states", "method": {"name": "r²SCAN, with Löwdin's projections of the states", "program": "our DFT code", "known_error": "In our tests on 61 crystals, our DFT code and VASP agreed within 0.05 eV on a centre and 1 point on a share nine times in ten, but another choice of orbitals often changes a share by 10 to 60% of itself, and typically moves a centre by 0.1 eV, or by 0.3 for an early metal's d and 0.7 for a metal's p."}, "notes": ["Our DFT code projects the states on free atoms' orbitals, made orthogonal by Löwdin's method, and our own script averages over energy, so counts and shares are approximate.", "A shell's centre is the mean energy of the middle 80% of its filled states, over all its element's atoms, and its marks are the means around their 10% and 90% points. Its count includes its share of the bonds, so a formally empty shell has one too.", "Energies are from the Fermi level, and states are counted down to −12 eV, or −17 for Ge 4s, Ge 4p and P 3p. A shell may have gaps between its marks, so its centre is a mean and needn't be a level. Weight in a distant band can pull a mark far out, and the centre too.", "Densities of states are of both spins, and are converged to about 5%, except beside narrow peaks and in dips. Those at the Fermi level are averaged over about 0.1 eV, so beside a steep edge they take in its tail.", "The rest of the states lies in shells that aren't named, such as most elements' outer s, or in no orbital, as between the atoms. Most metals' empty p shells aren't projected on, so their neighbours' counts and shares take in part of that weight.", "The empty d shell of Ca is projected on for the shares, and not for the counts.", "The d shell of Ca is wide enough to take in part of the neighbours' states, so its weight at the Fermi level can be too high."], "values": {"filled_shells": {"Rh 4d": {"electrons_per_atom": 8.4, "centre_eV": -3.32, "lower_mark_eV": -5.8, "upper_mark_eV": -1.3}, "Ge 4s": {"electrons_per_atom": 1.4, "centre_eV": -9.42, "lower_mark_eV": -11.7, "upper_mark_eV": -3.6}, "Ge 4p": {"electrons_per_atom": 2.8, "centre_eV": -3.98, "lower_mark_eV": null, "upper_mark_eV": -0.7}, "P 3p": {"electrons_per_atom": 3.7, "centre_eV": -4.68, "lower_mark_eV": -6.4, "upper_mark_eV": -1.0}}, "states_at_the_fermi_level_per_eV_per_atom": 0.37, "mean_states_per_eV_per_atom_in_ranges_from_the_fermi_level": {"−1.5 to 0 eV": 0.47, "−0.3 to 0 eV": 0.4, "0 to 0.3 eV": 0.47, "0 to 1.5 eV": 0.44}, "shares_at_the_fermi_level_percent": {"Rh 4d": 46, "P 3p": 22, "Ca 3d": 13, "Ge 4p": 9, "Ge 4s": 1, "the rest": 8}, "states_at_the_fermi_level_per_eV_per_atom_of_its_element": {"Ca 3d": 0.25, "Rh 4d": 0.42, "Ge 4s": 0.038, "Ge 4p": 0.34, "P 3p": 0.27}}, "structure": {"cell": {"a": 4.07, "c": 9.856}, "sites": [["Ca", "2g", 0, 0.5, 0.2527], ["Rh", "1a", 0, 0, 0], ["Rh", "1b", 0.5, 0.5, 0], ["Rh", "2g", 0, 0.5, 0.6314], ["Ge", "1c", 0.5, 0.5, 0.5], ["P", "1d", 0, 0, 0.5], ["P", "2g", 0, 0.5, 0.8672]], "relaxed_in": "r²SCAN", "starting_structure": "a calculated one from the Alexandria database"}, "ground_state": {"method": "r²SCAN", "program": "our DFT code", "energy_above_hull_meV_per_atom": 83, "magnetic_order": "none"}, "notes_on_the_results": {"notes": ["Part of Ge 4p lies far down, among the s bands, which pull its lower mark down to −8.1 eV, so that isn't given as a value.", "Within 1.5 eV of the Fermi level the density of states, per eV and atom and averaged over about 0.1 eV, is highest (0.70) at +0.45 eV. Within 1.5 eV of the Fermi level it is lowest (0.23) at +1.20 eV."]}, "run_times": {"this_property": ["Our DFT code, r²SCAN single point with density of states, 2 runs (10 atoms, 324 k-points, 1,792-point k-mesh for the density of states): 17 to 32 s each on 16 vCPUs.", "Of these, the runs added for the analysis of the shells (methods run: r²SCAN) used 4.5 vCPU-minutes.", "Of these, the runs added for the analysis of the Fermi level (methods run: r²SCAN) used 8.5 vCPU-minutes.", "A calculation may also rest on runs that weren't added for it."]}}